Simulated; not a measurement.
{"material": "amorphous SiO₂/largely crystalline HfO₂ with an oxide layer of 75% Li and 25% Pb", "family": "dipole layers between amorphous silica and largely crystalline hafnia", "design": {"dopant": "Li", "codopant": "Pb", "share": 25}, "added_cations_1e14_per_cm2": {"Li": 5.44, "Pb": 1.81}, "method": "Learned potentials made this structure. NEP89 quenched the two films, and PET-MAD relaxed them, and then, with every mass set to 25 u, melted the middle of the stack at 5000 K, held it at 3200 K for 4.5 ps, cooled it to 1400 K in 9 ps and then to 100 K, and relaxed it. r²SCAN at 500 eV (PAW, Γ point, dipole correction) then relaxed it for up to 12 steps, towards 0.12 eV/Å. Atoms tagged 0 stayed where the potentials put them, and those tagged 2 moved as one body. The undoped stacks' and crystalline oxides' values were calculated beforehand in the DFT code, with the same PAW files. A threshold shift is the vacuum step of a blank, which is the same stack with a layer of HfO₂, less this stack's.", "check_against_measurements": "This method missed its check: for six elements, differences between mean shifts were 0.32 V off, where 0.25 was allowed and predicting no change gives 0.44. That supports a large change's direction, and not its size. The other quantities are unchecked. No measured shift was compared for Li. No measured shift was compared for Pb.", "limits": "There is no silicon channel, gate metal or fixed charge, and the layer was put at the interface by hand. The potentials have no explicit long-range electrostatics. PET-MAD's energies favour large dipoles more than r²SCAN's do, so it probably exaggerates differences between layers. The slab's free faces can set its gap. The melt's height is fixed by an assumed volume for each oxide, which the added thickness mostly repeats.", "note": "This is one small glass. Its step scatters from glass to glass by 0.6 to 1.2 V, depending on the layer, so only the mean of many is a prediction. A state's shares are as the DFT code divides it among the atoms, and another division would give other shares.", "zero_of_the_shifts": "The blank only adds HfO₂ to HfO₂, which should shift nothing, yet its vacuum step lies 0.26 ± 0.05 V from that of the stack with no layer, for an unknown cause. So the zero of these shifts is unsure by about that much, and those from the blank were mostly more negative than the measured ones.", "threshold_shift_of_all_cells_V": {"mean": -0.996, "standard_error": 0.079, "cells": 126, "mean_from_the_stack_with_no_layer": -0.726}, "r2SCAN": {"vacuum_step_hafnia_less_silica_eV": -1.08, "slab_gap_eV": 3.965, "highest_filled_state_shares": {"Si": 0.01, "O": 0.95, "Hf": 0.04, "Pb": 0.0, "Li": 0.0}, "lowest_empty_state_shares": {"Si": 0.02, "O": 0.34, "Hf": 0.01, "Pb": 0.59, "Li": 0.03}, "threshold_shift_V": -0.752, "largest_force_left_eV_per_angstrom": 0.082, "dopants": {"Li": {"effective_coordination_number": 2.95, "oxygen_bond_angstrom": 1.937, "share_of_its_oxygens_on_Si": 0.73, "share_of_its_oxygens_on_Hf": 0.53}, "Pb": {"effective_coordination_number": 2.59, "oxygen_bond_angstrom": 2.237, "share_of_its_oxygens_on_Si": 0.5, "share_of_its_oxygens_on_Hf": 0.67}}, "Si_O_Si_bridges": 40, "oxygens_on_one_Si": 16, "O_O_bonds": 0}, "structure_from_the_learned_potentials": {"cell_angstrom": [10.5, 10.5, 28.0], "elements": "Si O O O O Si O Si O O O O O O O O Si O O O O Si Si O Si Si Si Si O O O O O O O O O Si O O O Si Si O O O Si O Si Si Si Si O O Si O O O O O O O Si Si O O Si Si O Si O O Hf O O O Hf O O Hf O Hf Hf Hf O O O Hf Hf Hf O O O O O O O O O O O Hf O Hf Hf O O O Hf Hf O Hf O Hf O O O O O Hf Hf O O O O O Hf O O O O Hf Hf O Hf O O O O O O O Hf Hf O Pb O Li O Li Li Li O Pb O Li Li", "tags": "1111100110011010000000000111011101111111110010011001101101101011000000012121111111212112121212121221222211211111112122222122211122122111222212221111111111111", "positions_angstrom": [[3.369, 9.446, 13.948], [6.08, 4.243, 11.409], [7.659, 1.505, 13.828], [2.748, 7.286, 11.495], [4.1, 0.079, 10.309], [8.188, 0.898, 6.729], [1.486, 5.811, 5.08], [4.564, 0.816, 11.715], [1.973, 8.713, 13.786], [5.612, 6.841, 7.077], [10.018, 4.666, 8.34], [8.044, 3.213, 9.817], [7.212, 7.799, 14.724], [2.063, 1.444, 7.7], [9.086, 8.978, 10.008], [3.98, 1.221, 5.752], [5.26, 0.381, 6.322], [0.76, 6.857, 7.396], [5.217, 0.581, 7.923], [10.128, 4.132, 5.833], [8.543, 2.496, 7.056], [6.962, 6.324, 7.875], [1.515, 7.2, 5.99], [6.756, 0.891, 5.917], [4.861, 9.972, 9.031], [2.224, 5.882, 11.035], [9.292, 2.245, 10.33], [8.41, 7.268, 15.717], [9.312, 0.175, 5.755], [4.188, 4.6, 13.278], [8.608, 5.224, 11.348], [0.891, 5.45, 11.959], [3.102, 7.544, 6.203], [3.597, 0.072, 12.78], [4.242, 2.393, 11.687], [6.116, 0.557, 11.96], [6.294, 9.404, 9.621], [10.014, 4.593, 12.005], [1.409, 10.186, 9.821], [10.24, 1.648, 9.142], [6.748, 5.528, 9.291], [4.492, 4.0, 11.815], [1.259, 4.335, 5.794], [4.125, 8.691, 8.338], [1.525, 5.958, 9.58], [7.865, 5.227, 7.01], [2.407, 1.551, 6.07], [5.21, 5.328, 15.958], [5.814, 8.572, 15.003], [0.943, 5.465, 8.217], [9.067, 4.085, 7.089], [7.804, 9.15, 9.06], [9.976, 7.121, 15.272], [0.387, 9.993, 7.619], [7.653, 0.557, 12.525], [9.722, 4.408, 13.6], [1.448, 0.438, 5.374], [8.614, 1.167, 11.316], [3.371, 4.72, 10.877], [7.754, 7.709, 8.308], [10.255, 3.186, 11.251], [8.077, 10.421, 8.074], [7.361, 4.565, 10.451], [6.74, 4.752, 15.986], [0.643, 8.482, 5.437], [5.111, 9.277, 5.998], [0.287, 9.986, 5.996], [4.492, 8.036, 6.881], [2.027, 2.975, 5.336], [0.948, 0.635, 8.621], [1.867, 4.512, 7.297], [8.013, 5.693, 15.71], [8.622, 9.784, 21.381], [8.206, 9.596, 12.837], [4.742, 9.777, 22.867], [2.945, 4.757, 17.154], [1.288, 0.864, 18.957], [5.088, 8.139, 16.434], [10.493, 4.259, 17.006], [7.086, 8.029, 18.822], [5.167, 0.979, 17.276], [4.026, 6.506, 17.37], [0.788, 1.022, 22.478], [3.906, 9.894, 17.404], [7.507, 1.035, 21.098], [8.017, 9.834, 19.274], [8.178, 8.07, 17.124], [6.039, 1.03, 22.492], [0.382, 5.064, 15.166], [3.379, 6.268, 21.387], [2.881, 9.812, 19.3], [1.933, 9.77, 22.906], [7.612, 1.411, 17.115], [4.742, 6.271, 22.869], [5.605, 6.352, 18.555], [1.934, 6.267, 22.906], [2.107, 5.977, 14.927], [7.187, 6.283, 22.92], [1.937, 2.768, 22.905], [1.629, 3.388, 14.934], [4.792, 4.527, 20.904], [0.79, 8.02, 22.483], [4.788, 1.025, 20.906], [0.789, 4.52, 22.482], [3.497, 4.132, 15.085], [6.952, 3.474, 15.073], [4.745, 2.779, 22.861], [3.01, 6.23, 19.249], [9.01, 2.864, 17.526], [1.45, 8.001, 19.033], [10.327, 1.408, 17.582], [6.466, 0.892, 18.83], [1.792, 2.824, 19.299], [1.582, 4.707, 18.657], [10.035, 1.034, 20.894], [5.893, 2.751, 19.296], [10.039, 8.029, 20.899], [4.792, 8.02, 20.909], [9.992, 9.784, 22.852], [6.038, 4.53, 22.494], [8.625, 6.283, 21.387], [6.118, 10.136, 15.016], [7.51, 8.031, 21.101], [7.188, 2.781, 22.914], [7.184, 9.781, 22.911], [0.34, 9.539, 18.639], [6.522, 4.624, 19.263], [5.571, 9.465, 18.69], [2.261, 1.02, 21.09], [9.993, 6.278, 22.86], [8.534, 2.948, 19.34], [8.623, 2.784, 21.383], [3.378, 9.771, 21.388], [3.386, 10.168, 15.394], [6.204, 1.538, 15.493], [0.472, 6.36, 18.676], [10.036, 4.532, 20.898], [2.265, 8.018, 21.097], [7.509, 4.537, 21.103], [2.261, 4.519, 21.092], [2.418, 0.855, 17.355], [9.995, 2.78, 22.854], [6.04, 8.027, 22.496], [3.377, 2.772, 21.384], [2.63, 8.034, 17.336], [1.377, 1.12, 15.428], [4.614, 8.328, 13.888], [2.599, 9.158, 10.879], [7.953, 6.241, 19.393], [1.348, 7.799, 15.277], [9.25, 10.027, 17.817], [0.27, 8.709, 9.036], [7.195, 4.191, 17.446], [9.856, 8.569, 12.046], [4.447, 2.439, 15.129], [2.958, 7.013, 13.372], [8.11, 3.284, 13.702]]}, "structure_after_r2SCAN": {"cell_angstrom": [10.5, 10.5, 28.0], "elements": "Si O O O O Si O Si O O O O O O O O Si O O O O Si Si O Si Si Si Si O O O O O O O O O Si O O O Si Si O O O Si O Si Si Si Si O O Si O O O O O O O Si Si O O Si Si O Si O O Hf O O O Hf O O Hf O Hf Hf Hf O O O Hf Hf Hf O O O O O O O O O O O Hf O Hf Hf O O O Hf Hf O Hf O Hf O O O O O Hf Hf O O O O O Hf O O O O Hf Hf O Hf O O O O O O O Hf Hf O Pb O Li O Li Li Li O Pb O Li Li", "tags": "1111100110011010000000000111011101111111110010011001101101101011000000012121111111212112121212121221222211211111112122222122211122122111222212221111111111111", "positions_angstrom": [[3.416, 9.672, 13.979], [6.156, 4.33, 11.457], [7.558, 1.774, 13.738], [2.71, 7.394, 11.463], [4.111, 0.137, 10.298], [8.188, 0.898, 6.729], [1.486, 5.811, 5.08], [4.599, 0.924, 11.671], [2.029, 8.929, 13.783], [5.612, 6.841, 7.077], [10.018, 4.666, 8.34], [8.086, 3.276, 9.824], [7.25, 8.033, 14.746], [2.063, 1.444, 7.7], [9.045, 8.991, 10.05], [3.98, 1.221, 5.752], [5.26, 0.381, 6.322], [0.76, 6.857, 7.396], [5.217, 0.581, 7.923], [10.128, 4.132, 5.833], [8.543, 2.496, 7.056], [6.962, 6.324, 7.875], [1.515, 7.2, 5.99], [6.756, 0.891, 5.917], [4.861, 9.972, 9.031], [2.26, 5.956, 11.021], [9.333, 2.307, 10.334], [8.46, 7.521, 15.733], [9.312, 0.175, 5.755], [4.238, 4.708, 13.278], [8.669, 5.294, 11.338], [0.957, 5.487, 11.965], [3.102, 7.544, 6.203], [3.63, 0.264, 12.784], [4.302, 2.508, 11.63], [6.146, 0.605, 11.892], [6.282, 9.394, 9.617], [10.062, 4.662, 12.018], [1.39, 10.2, 9.834], [10.266, 1.687, 9.146], [6.758, 5.55, 9.298], [4.556, 4.109, 11.818], [1.259, 4.335, 5.794], [4.125, 8.691, 8.338], [1.538, 5.948, 9.576], [7.865, 5.227, 7.01], [2.407, 1.551, 6.07], [5.266, 5.592, 15.976], [5.871, 8.832, 15.037], [0.943, 5.465, 8.217], [9.067, 4.085, 7.089], [7.792, 9.151, 9.062], [10.013, 7.367, 15.246], [0.387, 9.993, 7.619], [7.653, 0.72, 12.522], [9.756, 4.547, 13.619], [1.448, 0.438, 5.374], [8.642, 1.223, 11.295], [3.466, 4.856, 10.865], [7.754, 7.709, 8.308], [10.285, 3.236, 11.286], [8.077, 10.421, 8.074], [7.412, 4.628, 10.463], [6.792, 5.012, 16.019], [0.643, 8.482, 5.437], [5.111, 9.277, 5.998], [0.287, 9.986, 5.996], [4.492, 8.036, 6.881], [2.027, 2.975, 5.336], [0.948, 0.635, 8.621], [1.867, 4.512, 7.297], [8.069, 5.945, 15.733], [8.748, 10.109, 21.428], [8.27, 9.814, 12.965], [4.867, 10.102, 22.914], [3.002, 5.088, 17.158], [1.416, 1.197, 19.002], [5.153, 8.406, 16.467], [10.573, 4.587, 17.043], [7.184, 8.331, 18.866], [5.242, 1.273, 17.33], [4.118, 6.8, 17.428], [0.913, 1.348, 22.525], [3.987, 10.177, 17.436], [7.632, 1.36, 21.145], [8.105, 10.148, 19.309], [8.237, 8.323, 17.139], [6.164, 1.355, 22.539], [0.429, 5.289, 15.153], [3.505, 6.594, 21.434], [2.993, 10.142, 19.344], [2.058, 10.096, 22.953], [7.696, 1.713, 17.151], [4.867, 6.597, 22.916], [5.714, 6.647, 18.593], [2.059, 6.593, 22.953], [2.124, 6.207, 14.87], [7.312, 6.609, 22.967], [2.062, 3.094, 22.952], [1.687, 3.621, 15.0], [4.917, 4.853, 20.951], [0.915, 8.346, 22.53], [4.913, 1.35, 20.953], [0.914, 4.846, 22.528], [3.557, 4.39, 15.118], [7.015, 3.722, 15.125], [4.87, 3.105, 22.908], [3.114, 6.535, 19.29], [9.087, 3.185, 17.557], [1.546, 8.323, 19.098], [10.42, 1.752, 17.67], [6.551, 1.186, 18.86], [1.935, 3.156, 19.343], [1.66, 5.026, 18.67], [10.16, 1.36, 20.941], [6.023, 3.05, 19.36], [10.164, 8.354, 20.946], [4.917, 8.345, 20.956], [10.117, 10.109, 22.899], [6.164, 4.856, 22.541], [8.75, 6.609, 21.434], [6.182, 10.393, 15.08], [7.635, 8.357, 21.148], [7.313, 3.107, 22.961], [7.31, 10.107, 22.958], [0.451, 9.874, 18.708], [6.641, 4.926, 19.317], [5.654, 9.742, 18.712], [2.386, 1.346, 21.137], [10.118, 6.604, 22.907], [8.661, 3.325, 19.374], [8.748, 3.11, 21.43], [3.503, 10.096, 21.436], [3.43, 10.414, 15.414], [6.252, 1.808, 15.534], [0.569, 6.679, 18.781], [10.162, 4.857, 20.945], [2.39, 8.344, 21.144], [7.635, 4.862, 21.15], [2.386, 4.845, 21.139], [2.507, 1.153, 17.374], [10.12, 3.105, 22.901], [6.166, 8.353, 22.543], [3.503, 3.097, 21.43], [2.717, 8.331, 17.389], [1.442, 1.37, 15.458], [4.675, 8.577, 13.923], [2.573, 9.273, 10.964], [8.058, 6.558, 19.444], [1.364, 8.036, 15.269], [9.364, 10.397, 17.89], [0.256, 8.739, 9.106], [7.243, 4.475, 17.483], [9.818, 8.685, 12.113], [4.485, 2.695, 15.221], [2.919, 7.242, 13.342], [8.055, 3.542, 13.671]]}, "run_times": ["melt and quench of 2 cells with the learned potential PET-MAD, 64 runs (157 atoms): 3,296 to 5,521 s each on 4 vCPUs (AMD EPYC, Intel Xeon).", "r²SCAN relaxation, 126 runs (157 atoms): 100 to 691 s each on 16 vCPUs (AMD EPYC, Intel Xeon).", "HSE06 single point, 4 runs (157 atoms): 333 to 671 s each on 16 vCPUs (AMD EPYC, Intel Xeon)."]}